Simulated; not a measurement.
{"formula": "TiNbMoCo", "space_group": "F-43m", "property": "plasma frequency and Fermi velocity", "method": {"name": "r²SCAN", "program": "The DFT code and BoltzTraP2 26.3.1", "known_error": "In our tests on 28 metals, its plasma frequencies missed the measured ones by 13% in the median and were mostly too high, most of all in the magnets Fe and FeSn, at 1.7 and 2.6 times the measured."}, "notes": ["BoltzTraP2 interpolated the bands from 1056 irreducible k-points. The sums over the Fermi surface are at 300 K, without spin–orbit coupling. The plasma frequency is Drude's, unscreened. All electrons are taken to have one mean free path λ, which isn't calculated. Correlations that make electrons heavier are left out.", "These are the figures of the magnetic order that is given, and can change much with that order.", "The remaining notes are on the crystal's structure and ground state.", "r²SCAN puts the magnetic metals Cr, Fe and Co too low in energy beside many of their compounds, so one that has been made can seem unstable, most of all where that element is among its competing phases.", "r²SCAN can give a metal moments that are too large, or that the real one lacks, and can choose the wrong order."], "structure": {"cell": {"a": 6.215}, "sites": [["Ti", "4a", 0, 0, 0], ["Nb", "4b", 0.5, 0.5, 0.5], ["Mo", "4c", 0.25, 0.25, 0.25], ["Co", "4d", 0.75, 0.75, 0.75]], "relaxed_in": "r²SCAN", "starting_structure": "a calculated one from the Alexandria database"}, "values": {"plasma_frequency_eV": 3.95, "rms_fermi_velocity_1e5_m_per_s": 4.71, "resistivity_times_mean_free_path_1e-16_ohm_m2": 15.8}, "ground_state": {"method": "r²SCAN", "program": "dft", "energy_above_hull_meV_per_atom": 107, "magnetic_order": "antiferromagnetic"}, "notes_on_the_results": {"notes": ["On their own k-mesh, these sums have 0.40 states per eV and atom at the Fermi level."]}, "run_times": {"this_property": ["r²SCAN single point with band energies, 8 runs (8 atoms, 720 k-points, spin-polarised): from 19 s (bands at 528 k-points) to 67 s (bands at 396 k-points) on 16 vCPUs, summing to 5.4 min.", "BoltzTraP2, band interpolation and Boltzmann transport, 4 runs (8 atoms, 14 bands): from 8 s (75 irreducible k-points) to 26 s (1,056 irreducible k-points) on 4 vCPUs (AMD EPYC), summing to 56 s.", "Together these used 90 vCPU-minutes."]}}